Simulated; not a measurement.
{"formula": "Ti5Si3", "space_group": "I4/mcm", "property": "magnetic moments under pressure", "method": {"name": "r²SCAN, from cells of slightly less and more volume with the shape and atoms relaxed, at 0 K", "program": "dft", "known_error": "In our tests of r²SCAN on three strongly magnetic metals, the net moment's fall with pressure was within 12% of the measured one in two of them, but three times too small in YFe₂, and in 29 crystals whose d ln m/d ln V was 1 or more, another meta-GGA found no magnetic order in half, and typically differed by a factor of two in the rest."}, "caution": "The crystal's structure or ground state is in some doubt; see the notes after the results.", "structure": {"cell": {"a": 6.545, "c": 11.481}, "sites": [["Ti", "4c", 0, 0, 0], ["Ti", "16l", 0.1666, 0.6666, 0.1505], ["Si", "4a", 0, 0, 0.25], ["Si", "8h", 0.3706, 0.8706, 0]], "relaxed_in": "r²SCAN", "starting_structure": "a calculated one from the Alexandria database"}, "values": {"log_moment_slope_with_log_volume": 3.09, "hydrostatic_bulk_modulus_GPa": 139}, "measured": ["Measured on Ti5Si3 (P63/mcm): bulk modulus 140 GPa (single crystal, Hill average of elastic constants measured by resonance)."], "ground_state": {"method": "r²SCAN", "program": "dft", "energy_above_hull_meV_per_atom": 47, "magnetic_order": "antiferromagnetic"}, "notes_on_the_results": {"notes": ["With 2% less and more volume (steps of 0.02 in ln V), and the shape and atoms relaxed, in the same magnetic order, the pressure changes by +2.89 and −2.67 GPa, which is a bulk modulus of 139 GPa. Each 1% of volume changes a by 0.27% and c by 0.47%.", "The integral of the spin density's size, which is 0.34 μB per atom, changes by −6.07% when squeezed and by +6.28% when stretched, so d ln m/d ln V is 3.09.", "The remaining notes are on the crystal's structure and ground state.", "The crystal lies 47 meV per atom above another structure of this formula, a measured one (COD 1541130) in space group P6_3/mcm.", "DFT often gives a metal weak moments that the real one lacks, so this one's may not be real."]}, "run_times": {"this_property": ["r²SCAN relaxation in a fixed cell, 5 runs (32 atoms, 192 k-points, spin-polarised): from 43 s (1 step) to 90 s (3 steps) on 16 vCPUs (AMD EPYC), summing to 5.5 min."]}}